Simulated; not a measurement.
{"formula": "K2Ni(NO3)4", "space_group": "Cc", "property": "band gap and magnetic moments under pressure", "method": {"name": "r²SCAN+U (U = 2.4 eV on Ni), from cells of slightly less and more volume with the shape and atoms relaxed, at 0 K", "program": "dft", "known_error": "In our tests of r²SCAN on nine mostly stiff crystals without moments, the gap's dE/d ln V was on average 1.0 eV from the measured one and its dE/dP 7 meV per GPa, though a soft crystal's error per GPa can be many times that, and those tests say nothing of a magnet's slopes."}, "notes": ["The remaining notes are on the crystal's structure and ground state.", "In our tests on oxides of divalent Mn or Ni, the gap in r²SCAN with a U was mostly too narrow, by up to 1.8 eV.", "r²SCAN+U can choose the wrong magnetic order, or give one to a crystal that really has none."], "caution": "Some of these results are doubtful; see the notes after them.", "values": {"gap_slope_with_pressure_meV_per_GPa": -34.0, "gap_slope_with_log_volume_eV": 0.7, "least_direct_gap_slope_with_log_volume_eV": 0.58, "log_moment_slope_with_log_volume": -0.02, "hydrostatic_bulk_modulus_GPa": 20.6}, "structure": {"cell": {"a": 16.843, "b": 7.002, "c": 9.069, "beta": 98.23}, "sites": [["K", "4a", 0, 0.1256, 0], ["K", "4a", 0.1999, 0.3406, 0.4375], ["Ni", "4a", 0.3219, 0.1528, 0.8272], ["N", "4a", 0.0017, 0.4264, 0.3635], ["N", "4a", 0.1469, 0.1637, 0.7524], ["N", "4a", 0.2766, 0.1703, 0.1261], ["N", "4a", 0.3793, 0.4476, 0.7341], ["O", "4a", 0.0136, 0.2681, 0.3094], ["O", "4a", 0.058, 0.4609, 0.902], ["O", "4a", 0.0952, 0.1681, 0.6408], ["O", "4a", 0.1391, 0.0705, 0.8649], ["O", "4a", 0.2113, 0.2623, 0.748], ["O", "4a", 0.2474, 0.3268, 0.0925], ["O", "4a", 0.2782, 0.1095, 0.2586], ["O", "4a", 0.3056, 0.0639, 0.0354], ["O", "4a", 0.3583, 0.3097, 0.6466], ["O", "4a", 0.3616, 0.4303, 0.8656], ["O", "4a", 0.4161, 0.4143, 0.198], ["O", "4a", 0.4315, 0.0204, 0.8826]], "relaxed_in": "r²SCAN+U (U = 2.4 eV on Ni)", "starting_structure": "a calculated one from the Materials Project"}, "ground_state": {"method": "r²SCAN+U", "program": "dft", "energy_above_hull_meV_per_atom": 0, "band_gap_eV": 3.5, "magnetic_order": "ferromagnetic", "kind_of_order_is_decided_in_this_method": false}, "notes_on_the_results": {"notes": ["With 2% less and more volume (steps of 0.02 in ln V), and the shape and atoms relaxed, in the same magnetic order, the pressure changes by +0.44 and −0.39 GPa, which is a bulk modulus of 20.6 GPa. Each 1% of volume changes a by 0.29%, b by 0.40% and c by 0.26%, and the angles too.", "The r²SCAN+U gap changes by −14 meV when squeezed and by +14 meV when stretched, so dE/d ln V is 0.70 eV and dE/dP is −34.0 meV per GPa.", "The least direct gap changes by −11 meV when squeezed and by +12 meV when stretched, so its dE/d ln V is 0.58 eV and its dE/dP is −28.4 meV per GPa.", "The integral of the spin density's size, which is 0.11 μB per atom, changes by +0.04% when squeezed and by −0.04% when stretched, so d ln m/d ln V is −0.02. The net moment doesn't change.", "A slope of under 1 eV in the volume is within the method's error, so even its sign is unsure.", "The remaining notes are on the crystal's structure and ground state.", "The magnetic order is undecided, since the lowest states are too close to rank with confidence."]}, "run_times": {"this_property": ["r²SCAN+U relaxation in a fixed cell, 9 runs (38 atoms, 100 k-points, spin-polarised): from 77 s (4 steps) to 5.8 min (8 steps) on 16 vCPUs, summing to 26 min.", "r²SCAN+U single point with band energies, 3 runs (38 atoms, 100 k-points, bands at 47 k-points, spin-polarised): 49 s to 2.2 min each on 16 vCPUs, summing to 4.6 min.", "Together these used 8.3 vCPU-hours."]}}